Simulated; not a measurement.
{"formula": "La4PdGe", "space_group": "Pmmn", "property": "electric field gradients and quadrupole couplings", "method": {"name": "r²SCAN", "program": "our DFT code", "known_error": "In our tests on 74 crystals, 83 quadrupole couplings of various elements lay typically 10% from the measured ones, and within 25% four times in five, though small ones can be far off."}, "notes": ["The gradients are for atoms at rest. Vzz is the tensor's principal value of largest size. A coupling is the size of eQVzz/h, for the isotope's tabulated quadrupole moment Q (Stone, IAEA, INDC(NDS)-0833, 2021). A site's number counts its element's sites in the structure's order.", "The gradient at Pd is what is left of large parts that cancel. In our repeats of gradients over 0.3 × 10²¹ V/m² that passed our other checks, our DFT code's and VASP's sizes differed by over a quarter at 3 of 36 sites of Pd and 12 of 55 of Pt."], "caution": "Some of these results are doubtful; see the notes after them.", "values": {"sites": {"La1": {"Vzz_1e21_V_per_m2": 0.97, "asymmetry": 0.75, "Vzz_axis": "along b", "isotope": "139La", "quadrupole_coupling_size_MHz": 4.82, "highest_NQR_line_MHz": 0.971}, "La2": {"Vzz_1e21_V_per_m2": -10.1, "asymmetry": 0.75, "Vzz_axis": "along b", "isotope": "139La", "quadrupole_coupling_size_MHz": 50.5, "highest_NQR_line_MHz": 10.2}, "La3": {"Vzz_1e21_V_per_m2": 4.74, "asymmetry": 0.55, "Vzz_axis": "towards a neighbouring La", "isotope": "139La", "quadrupole_coupling_size_MHz": 23.6, "highest_NQR_line_MHz": 4.9}, "Pd": {"Vzz_1e21_V_per_m2": -15.6, "asymmetry": 0.57, "isotope": "105Pd", "quadrupole_coupling_size_MHz": 249, "highest_NQR_line_MHz": 70.6}, "Ge": {"Vzz_1e21_V_per_m2": 3.86, "asymmetry": 0.82, "isotope": "73Ge", "quadrupole_coupling_size_MHz": 18.3, "highest_NQR_line_MHz": 2.88}}}, "structure": {"origin_choice": 2, "cell": {"a": 5.192, "b": 7.192, "c": 9.039}, "sites": [["La", "2a", 0.25, 0.25, 0.1176], ["La", "2b", 0.25, 0.75, 0.4441], ["La", "4e", 0.25, 0.0257, 0.783], ["Pd", "2a", 0.25, 0.25, 0.4316], ["Ge", "2b", 0.25, 0.75, 0.0888]], "relaxed_in": "r²SCAN", "starting_structure": "a calculated one from the Alexandria database"}, "ground_state": {"method": "r²SCAN", "program": "our DFT code", "energy_above_hull_meV_per_atom": 104, "magnetic_order": "none"}, "notes_on_the_results": {"notes": ["At La1, a coarser mesh of k-points changes the gradient by 6%.", "At Pd and Ge, a coarser mesh of k-points may change the gradient by up to a quarter, or by 0.04 × 10²¹ V/m² where it is small.", "Where the asymmetry is near 1, Vzz's sign and axis say little.", "The remaining notes are on the crystal's structure and ground state.", "The crystal's relaxation began in space group P2_1/m with 12 atoms in the primitive cell, and ended within 0.03 Å of the higher symmetry of space group Pmmn."]}, "run_times": {"this_property": ["Our DFT code, r²SCAN single point with electric field gradients, 2 runs (12 atoms): 12 s (280 k-points) and 26 s (540 k-points) on 16 vCPUs (AMD EPYC)."]}}